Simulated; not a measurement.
{"formula": "Sr2RhInN", "space_group": "P4/mmm", "property": "orbital make-up of the electronic states", "method": {"name": "r²SCAN, with Löwdin's projections of the states", "program": "our DFT code", "known_error": "In our tests on 61 crystals, our DFT code and VASP agreed within 0.05 eV on a centre and 1 point on a share nine times in ten, but another choice of orbitals often changes a share by 10 to 60% of itself, and typically moves a centre by 0.1 eV, or by 0.3 for an early metal's d and 0.7 for a metal's p."}, "notes": ["Our DFT code projects the states on free atoms' orbitals, made orthogonal by Löwdin's method, and our own script averages over energy, so counts and shares are approximate.", "A shell's centre is the mean energy of the middle 80% of its filled states, over all its element's atoms, and its marks are the means around their 10% and 90% points. Its count includes its share of the bonds, so a formally empty shell has one too.", "What a shell has below the lowest energy that is counted, as in the 2s bands of N, O and F, is left out, so its count can be short.", "Energies are from the Fermi level, and states are counted down to −12 eV, or −17 for In 5s. A shell may have gaps between its marks, so its centre is a mean and needn't be a level. Weight in a distant band can pull a mark far out, and the centre too.", "Densities of states are of both spins, and are converged to about 5%, except beside narrow peaks and in dips. Those at the Fermi level are averaged over about 0.1 eV, so beside a steep edge they take in its tail.", "The rest of the states lies in shells that aren't named, such as most elements' outer s, or in no orbital, as between the atoms. Most metals' empty p shells aren't projected on, so their neighbours' counts and shares take in part of that weight.", "The empty d shell of Sr is projected on for the shares, and not for the counts.", "The d shell of Sr is wide enough to take in part of the neighbours' states, so its weight at the Fermi level can be too high.", "These states are calculated without spin–orbit coupling, which would split In 5p."], "structure": {"cell": {"a": 5.532, "c": 3.809}, "sites": [["Sr", "2e", 0, 0.5, 0.5], ["Rh", "1a", 0, 0, 0], ["In", "1c", 0.5, 0.5, 0], ["N", "1b", 0, 0, 0.5]], "relaxed_in": "r²SCAN", "starting_structure": "a calculated one from the Alexandria database"}, "values": {"filled_shells": {"Rh 4d": {"electrons_per_atom": 8.0, "centre_eV": -2.72, "lower_mark_eV": -5.4, "upper_mark_eV": -1.4}, "In 5s": {"electrons_per_atom": 1.6, "centre_eV": -5.49, "lower_mark_eV": -6.3, "upper_mark_eV": -3.3}, "In 5p": {"electrons_per_atom": 2.7, "centre_eV": -1.36, "lower_mark_eV": -3.1, "upper_mark_eV": -0.2}, "N 2p": {"electrons_per_atom": 4.2, "centre_eV": -4.24, "lower_mark_eV": -6.4, "upper_mark_eV": -1.5}}, "states_at_the_fermi_level_per_eV_per_atom": 0.65, "mean_states_per_eV_per_atom_in_ranges_from_the_fermi_level": {"−1.5 to 0 eV": 0.45, "−0.3 to 0 eV": 0.56, "0 to 0.3 eV": 0.63, "0 to 1.5 eV": 0.59}, "shares_at_the_fermi_level_percent": {"In 5p": 33, "Sr 4d": 23, "Rh 4d": 23, "N 2p": 11, "In 5s": 2, "the rest": 7}, "states_at_the_fermi_level_per_eV_per_atom_of_its_element": {"Sr 4d": 0.38, "Rh 4d": 0.75, "In 5s": 0.081, "In 5p": 1.06, "N 2p": 0.37}}, "ground_state": {"method": "r²SCAN", "program": "our DFT code", "energy_above_hull_meV_per_atom": 111, "magnetic_order": "none"}, "notes_on_the_results": {"notes": ["Within 1.5 eV of the Fermi level the density of states, per eV and atom and averaged over about 0.1 eV, is highest (0.75) at +0.50 eV. It stays above half of that from −0.38 to +1.48 eV. Within 1.5 eV of the Fermi level it is lowest (0.35) at the upper end of that range."]}, "run_times": {"this_property": ["Our DFT code, r²SCAN single point with density of states, 2 runs (5 atoms, 441 k-points, 2,448-point k-mesh for the density of states): 33 to 34 s each on 4 vCPUs (AMD EPYC).", "Of these, the runs added for the analysis of the shells (methods run: r²SCAN) used 2.2 vCPU-minutes.", "Of these, the runs added for the analysis of the Fermi level (methods run: r²SCAN) used 2.3 vCPU-minutes.", "A calculation may also rest on runs that weren't added for it."]}}